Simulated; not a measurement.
{"series": "Binding of L, with a charge of −2, to give Cu(II) with 1 × L, at a net charge of 0", "what_changes": "the ligand L", "about": "These values are gathered from the members' own records, and the series may have further members that aren't given here. A pair of members is compared in the methods that have both. The methods disagree on it if two put it in opposite orders, each by more than any stated margin, and it's otherwise too close to tell if one is within that margin. Signs are counted likewise. A percentage is null where the mean size is within the margin. Agreement between methods doesn't show that they're right.", "quantities": [{"quantity": "log₁₀ K of binding, with 12 outer waters", "methods_and_checks": ["Single points in def2-TZVPD and SMD water, with any CCSD(T) in a local approximation (DLPNO) and near its basis limit, on B3LYP-D4's structures and vibrations of the lowest forms that a learned potential proposed, at 25 °C. Any CCSD(T) has ωB97M-V's outer waters. All methods share their arrangements, which scatter by about 6 kJ/mol a solute, so small differences between members may be chance. Against 553 binding constants that were measured, or follow from measured constants, ωB97M-V's values with 12 outer waters were 2.5 powers of ten off on average (50% of their mean size), with a mean error of +1.8. The other methods' average misses were: PBE0-D3(BJ) 3.3, r²SCAN-D4 2.9, CCSD(T) 2.5 (on 131). Between like-charged cases that differ only in the ion or the ligand, the 2741 changes were off by 67% of their measured mean size, and 92% of the 1754 of a power of ten or more had the right sign. Within one oxidation state, the 2708 changes were off by 67% of their measured mean size, and 92% of the 1736 of a power of ten or more had the right sign. The check of ωB97M-V, whose marks were 2 powers of ten, 50% and 85%, was missed."], "members": [{"member": "1-hydroxyethane-1,1-diphosphonate, as C₂H₆O₇P₂²⁻", "note": "[Cu(H₂O)₆]²⁺ + C₂H₆O₇P₂²⁻ ⇌ [Cu(C₂H₆O₇P₂)(H₂O)₃] + 3 H₂O.", "ωB97M-V": 7.8, "PBE0-D3(BJ)": 10.7, "r²SCAN-D4": 8.8}, {"member": "L-aspartate, as C₄H₅NO₄²⁻", "note": "[Cu(H₂O)₆]²⁺ + C₄H₅NO₄²⁻ ⇌ [Cu(C₄H₅NO₄)(H₂O)₂] + 4 H₂O.", "ωB97M-V": 14.4, "PBE0-D3(BJ)": 18.4, "r²SCAN-D4": 16.9}, {"member": "L-cysteinate, as C₃H₅NO₂S²⁻", "note": "[Cu(H₂O)₆]²⁺ + C₃H₅NO₂S²⁻ ⇌ [Cu(C₃H₅NO₂S)(H₂O)₃] + 3 H₂O.", "ωB97M-V": 19.6, "PBE0-D3(BJ)": 23.1, "r²SCAN-D4": 23.2}, {"member": "L-glutamate, as C₅H₇NO₄²⁻", "note": "[Cu(H₂O)₆]²⁺ + C₅H₇NO₄²⁻ ⇌ [Cu(C₅H₇NO₄)(H₂O)₃] + 3 H₂O.", "ωB97M-V": 10.1, "PBE0-D3(BJ)": 12.2, "r²SCAN-D4": 11.9}, {"member": "L-malate, as C₄H₄O₅²⁻", "note": "[Cu(H₂O)₆]²⁺ + C₄H₄O₅²⁻ ⇌ [Cu(C₄H₄O₅)(H₂O)₅] + H₂O.", "ωB97M-V": 8.4, "PBE0-D3(BJ)": 8.6, "r²SCAN-D4": 9.2}, {"member": "L-tartrate, as C₄H₄O₆²⁻", "note": "[Cu(H₂O)₆]²⁺ + C₄H₄O₆²⁻ ⇌ [Cu(C₄H₄O₆)(H₂O)₃] + 3 H₂O.", "ωB97M-V": 9.8, "PBE0-D3(BJ)": 10.8, "r²SCAN-D4": 11.5}, {"member": "carbonate, as CO₃²⁻", "note": "[Cu(H₂O)₆]²⁺ + CO₃²⁻ ⇌ [Cu(CO₃)(H₂O)₄] + 2 H₂O.", "ωB97M-V": 10.9, "PBE0-D3(BJ)": 12.7, "r²SCAN-D4": 13.0}, {"member": "catecholate, as C₆H₄O₂²⁻", "note": "[Cu(H₂O)₆]²⁺ + C₆H₄O₂²⁻ ⇌ [Cu(C₆H₄O₂)(H₂O)₂] + 4 H₂O. Its record lists a doubt.", "ωB97M-V": 13.3, "PBE0-D3(BJ)": 15.7, "r²SCAN-D4": 14.7}, {"member": "dipicolinate, as C₇H₃NO₄²⁻", "note": "[Cu(H₂O)₆]²⁺ + C₇H₃NO₄²⁻ ⇌ [Cu(C₇H₃NO₄)(H₂O)₂] + 4 H₂O. Its record lists a doubt.", "ωB97M-V": 13.5, "PBE0-D3(BJ)": 17.5, "r²SCAN-D4": 16.7}, {"member": "iminodiacetate, as C₄H₅NO₄²⁻", "note": "[Cu(H₂O)₆]²⁺ + C₄H₅NO₄²⁻ ⇌ [Cu(C₄H₅NO₄)(H₂O)₃] + 3 H₂O. Its record lists a doubt.", "ωB97M-V": 16.5, "PBE0-D3(BJ)": 18.0, "r²SCAN-D4": 17.6}, {"member": "maleate, as C₄H₂O₄²⁻", "note": "[Cu(H₂O)₆]²⁺ + C₄H₂O₄²⁻ ⇌ [Cu(C₄H₂O₄)(H₂O)₃] + 3 H₂O.", "ωB97M-V": 5.7, "PBE0-D3(BJ)": 7.9, "r²SCAN-D4": 7.0}, {"member": "malonate, as C₃H₂O₄²⁻", "note": "[Cu(H₂O)₆]²⁺ + C₃H₂O₄²⁻ ⇌ [Cu(C₃H₂O₄)(H₂O)₃] + 3 H₂O.", "ωB97M-V": 9.5, "PBE0-D3(BJ)": 11.7, "r²SCAN-D4": 11.0}, {"member": "oxalate, as C₂O₄²⁻", "note": "[Cu(H₂O)₆]²⁺ + C₂O₄²⁻ ⇌ [Cu(C₂O₄)(H₂O)₄] + 2 H₂O.", "ωB97M-V": 10.4, "PBE0-D3(BJ)": 11.2, "r²SCAN-D4": 11.5}, {"member": "phosphate, as HPO₄²⁻", "note": "[Cu(H₂O)₆]²⁺ + HPO₄²⁻ ⇌ [Cu(HPO₄)(H₂O)₄] + 2 H₂O.", "ωB97M-V": 6.8, "PBE0-D3(BJ)": 9.2, "r²SCAN-D4": 8.2}, {"member": "phthalate, as C₈H₄O₄²⁻", "note": "[Cu(H₂O)₆]²⁺ + C₈H₄O₄²⁻ ⇌ [Cu(C₈H₄O₄)(H₂O)₄] + 2 H₂O.", "ωB97M-V": 6.8, "PBE0-D3(BJ)": 8.0, "r²SCAN-D4": 7.6}, {"member": "pyrophosphate, as H₂P₂O₇²⁻", "note": "[Cu(H₂O)₆]²⁺ + H₂P₂O₇²⁻ ⇌ [Cu(H₂P₂O₇)(H₂O)₅] + H₂O.", "ωB97M-V": 4.0, "PBE0-D3(BJ)": 4.2, "r²SCAN-D4": 3.9}, {"member": "salicylate, as C₇H₄O₃²⁻", "note": "[Cu(H₂O)₆]²⁺ + C₇H₄O₃²⁻ ⇌ [Cu(C₇H₄O₃)(H₂O)₄] + 2 H₂O.", "ωB97M-V": 13.8, "PBE0-D3(BJ)": 14.8, "r²SCAN-D4": 15.2}, {"member": "succinate, as C₄H₄O₄²⁻", "note": "[Cu(H₂O)₆]²⁺ + C₄H₄O₄²⁻ ⇌ [Cu(C₄H₄O₄)(H₂O)₅] + H₂O.", "ωB97M-V": 6.8, "PBE0-D3(BJ)": 7.9, "r²SCAN-D4": 7.5}, {"member": "sulfate, as SO₄²⁻", "note": "[Cu(H₂O)₆]²⁺ + SO₄²⁻ ⇌ [Cu(SO₄)(H₂O)₅] + H₂O.", "ωB97M-V": 4.8, "PBE0-D3(BJ)": 6.6, "r²SCAN-D4": 6.0}, {"member": "sulfite, as SO₃²⁻", "note": "[Cu(H₂O)₆]²⁺ + SO₃²⁻ ⇌ [Cu(SO₃)(H₂O)₃] + 3 H₂O.", "ωB97M-V": 6.7, "PBE0-D3(BJ)": 9.7, "r²SCAN-D4": 8.2}, {"member": "thioglycolate, as C₂H₂O₂S²⁻", "note": "[Cu(H₂O)₆]²⁺ + C₂H₂O₂S²⁻ ⇌ [Cu(C₂H₂O₂S)(H₂O)₃] + 3 H₂O.", "ωB97M-V": 14.3, "PBE0-D3(BJ)": 17.6, "r²SCAN-D4": 18.0}, {"member": "thiosulfate, as S₂O₃²⁻", "note": "[Cu(H₂O)₆]²⁺ + S₂O₃²⁻ ⇌ [Cu(S₂O₃)(H₂O)₃] + 3 H₂O.", "ωB97M-V": 8.3, "PBE0-D3(BJ)": 12.6, "r²SCAN-D4": 12.4}], "agreement": {"margin": 0.5, "all methods": {"on_each_member's_sign": {"agree": 22, "disagree": 0}, "on_each_pair's_order": {"agree": 193, "disagree": 7, "too_close_to_tell": 31}}, "PBE0-D3(BJ) against ωB97M-V": {"on_each_member's_sign": {"agree": 22, "disagree": 0}, "on_each_pair's_order": {"agree": 194, "disagree": 6, "too_close_to_tell": 31}, "mean_difference": 2.13, "mean_absolute_difference_as_percent_of_the_mean_size": 21.1, "mean_absolute_difference_in_changes_between_members_as_percent_of_their_mean_size": 30.5}, "r²SCAN-D4 against ωB97M-V": {"on_each_member's_sign": {"agree": 22, "disagree": 0}, "on_each_pair's_order": {"agree": 204, "disagree": 3, "too_close_to_tell": 24}, "mean_difference": 1.72, "mean_absolute_difference_as_percent_of_the_mean_size": 17.1, "mean_absolute_difference_in_changes_between_members_as_percent_of_their_mean_size": 25.2}}}, {"quantity": "log₁₀ K of binding, with no outer waters", "methods_and_checks": ["Single points in def2-TZVPD and SMD water, with any CCSD(T) in a local approximation (DLPNO) and near its basis limit, on B3LYP-D4's structures and vibrations of the lowest forms that a learned potential proposed, at 25 °C. Each species' form was chosen by ωB97M-V, allowing for outer waters, and so needn't be its lowest without them, or in another method. Against 553 binding constants that were measured, or follow from measured constants, ωB97M-V's values with no outer waters were 9.3 powers of ten off on average (185% of their mean size), with a mean error of +9.3. The other methods' average misses were: PBE0-D3(BJ) 10.0, r²SCAN-D4 10.1, LC-ωPBE-D3(BJ) 10.4, CCSD(T) 9.1 (on 188). Between like-charged cases that differ only in the ion or the ligand, the 2741 changes were off by 121% of their measured mean size, and 93% of the 1754 of a power of ten or more had the right sign. Within one oxidation state, the 2708 changes were off by 120% of their measured mean size, and 93% of the 1736 of a power of ten or more had the right sign. The check of ωB97M-V, whose marks were 2 powers of ten, 50% and 85%, was missed."], "members": [{"member": "1-hydroxyethane-1,1-diphosphonate, as C₂H₆O₇P₂²⁻", "note": "[Cu(H₂O)₆]²⁺ + C₂H₆O₇P₂²⁻ ⇌ [Cu(C₂H₆O₇P₂)(H₂O)₃] + 3 H₂O.", "ωB97M-V": 17.3, "PBE0-D3(BJ)": 18.9, "r²SCAN-D4": 18.2, "LC-ωPBE-D3(BJ)": 19.8}, {"member": "L-aspartate, as C₄H₅NO₄²⁻", "note": "[Cu(H₂O)₆]²⁺ + C₄H₅NO₄²⁻ ⇌ [Cu(C₄H₅NO₄)(H₂O)₂] + 4 H₂O.", "ωB97M-V": 21.5, "PBE0-D3(BJ)": 23.1, "r²SCAN-D4": 23.5, "LC-ωPBE-D3(BJ)": 24.9}, {"member": "L-cysteinate, as C₃H₅NO₂S²⁻", "note": "[Cu(H₂O)₆]²⁺ + C₃H₅NO₂S²⁻ ⇌ [Cu(C₃H₅NO₂S)(H₂O)₃] + 3 H₂O.", "ωB97M-V": 33.7, "PBE0-D3(BJ)": 36.8, "r²SCAN-D4": 37.7, "LC-ωPBE-D3(BJ)": 39.5}, {"member": "L-glutamate, as C₅H₇NO₄²⁻", "note": "[Cu(H₂O)₆]²⁺ + C₅H₇NO₄²⁻ ⇌ [Cu(C₅H₇NO₄)(H₂O)₃] + 3 H₂O.", "ωB97M-V": 22.9, "PBE0-D3(BJ)": 25.1, "r²SCAN-D4": 26.1, "LC-ωPBE-D3(BJ)": 26.3}, {"member": "L-malate, as C₄H₄O₅²⁻", "note": "[Cu(H₂O)₆]²⁺ + C₄H₄O₅²⁻ ⇌ [Cu(C₄H₄O₅)(H₂O)₅] + H₂O.", "ωB97M-V": 13.7, "PBE0-D3(BJ)": 14.3, "r²SCAN-D4": 16.0, "LC-ωPBE-D3(BJ)": 13.6}, {"member": "L-tartrate, as C₄H₄O₆²⁻", "note": "[Cu(H₂O)₆]²⁺ + C₄H₄O₆²⁻ ⇌ [Cu(C₄H₄O₆)(H₂O)₃] + 3 H₂O.", "ωB97M-V": 13.5, "PBE0-D3(BJ)": 13.8, "r²SCAN-D4": 14.6, "LC-ωPBE-D3(BJ)": 14.9}, {"member": "carbonate, as CO₃²⁻", "note": "[Cu(H₂O)₆]²⁺ + CO₃²⁻ ⇌ [Cu(CO₃)(H₂O)₄] + 2 H₂O.", "ωB97M-V": 22.4, "PBE0-D3(BJ)": 23.4, "r²SCAN-D4": 26.5, "LC-ωPBE-D3(BJ)": 23.6}, {"member": "catecholate, as C₆H₄O₂²⁻", "note": "[Cu(H₂O)₆]²⁺ + C₆H₄O₂²⁻ ⇌ [Cu(C₆H₄O₂)(H₂O)₂] + 4 H₂O. For [Cu(C₆H₄O₂)(H₂O)₂]: Its C₆H₄O₂ has a spin population of 1.0 in ωB97M-V, and so is largely a radical. The centre's oxidation state is only formal. Its record lists a doubt.", "ωB97M-V": 29.4, "PBE0-D3(BJ)": 29.7, "r²SCAN-D4": 30.9, "LC-ωPBE-D3(BJ)": 34.0}, {"member": "dipicolinate, as C₇H₃NO₄²⁻", "note": "[Cu(H₂O)₆]²⁺ + C₇H₃NO₄²⁻ ⇌ [Cu(C₇H₃NO₄)(H₂O)₂] + 4 H₂O. Its record lists a doubt.", "ωB97M-V": 24.9, "PBE0-D3(BJ)": 27.1, "r²SCAN-D4": 28.3, "LC-ωPBE-D3(BJ)": 29.1}, {"member": "iminodiacetate, as C₄H₅NO₄²⁻", "note": "[Cu(H₂O)₆]²⁺ + C₄H₅NO₄²⁻ ⇌ [Cu(C₄H₅NO₄)(H₂O)₃] + 3 H₂O. Its record lists a doubt.", "ωB97M-V": 26.7, "PBE0-D3(BJ)": 28.0, "r²SCAN-D4": 28.9, "LC-ωPBE-D3(BJ)": 30.1}, {"member": "maleate, as C₄H₂O₄²⁻", "note": "[Cu(H₂O)₆]²⁺ + C₄H₂O₄²⁻ ⇌ [Cu(C₄H₂O₄)(H₂O)₃] + 3 H₂O.", "ωB97M-V": 16.0, "PBE0-D3(BJ)": 17.2, "r²SCAN-D4": 18.1, "LC-ωPBE-D3(BJ)": 18.2}, {"member": "malonate, as C₃H₂O₄²⁻", "note": "[Cu(H₂O)₆]²⁺ + C₃H₂O₄²⁻ ⇌ [Cu(C₃H₂O₄)(H₂O)₃] + 3 H₂O.", "ωB97M-V": 18.6, "PBE0-D3(BJ)": 19.8, "r²SCAN-D4": 21.0, "LC-ωPBE-D3(BJ)": 20.7}, {"member": "oxalate, as C₂O₄²⁻", "note": "[Cu(H₂O)₆]²⁺ + C₂O₄²⁻ ⇌ [Cu(C₂O₄)(H₂O)₄] + 2 H₂O.", "ωB97M-V": 18.5, "PBE0-D3(BJ)": 18.7, "r²SCAN-D4": 20.6, "LC-ωPBE-D3(BJ)": 19.5}, {"member": "phosphate, as HPO₄²⁻", "note": "[Cu(H₂O)₆]²⁺ + HPO₄²⁻ ⇌ [Cu(HPO₄)(H₂O)₄] + 2 H₂O.", "ωB97M-V": 16.0, "PBE0-D3(BJ)": 17.8, "r²SCAN-D4": 18.5, "LC-ωPBE-D3(BJ)": 17.7}, {"member": "phthalate, as C₈H₄O₄²⁻", "note": "[Cu(H₂O)₆]²⁺ + C₈H₄O₄²⁻ ⇌ [Cu(C₈H₄O₄)(H₂O)₅] + H₂O.", "ωB97M-V": 13.6, "PBE0-D3(BJ)": 14.7, "r²SCAN-D4": 16.0, "LC-ωPBE-D3(BJ)": 13.6}, {"member": "pyrophosphate, as H₂P₂O₇²⁻", "note": "[Cu(H₂O)₆]²⁺ + H₂P₂O₇²⁻ ⇌ [Cu(H₂P₂O₇)(H₂O)₅] + H₂O.", "ωB97M-V": 12.1, "PBE0-D3(BJ)": 13.4, "r²SCAN-D4": 13.9, "LC-ωPBE-D3(BJ)": 12.9}, {"member": "salicylate, as C₇H₄O₃²⁻", "note": "[Cu(H₂O)₆]²⁺ + C₇H₄O₃²⁻ ⇌ [Cu(C₇H₄O₃)(H₂O)₄] + 2 H₂O.", "ωB97M-V": 25.6, "PBE0-D3(BJ)": 26.6, "r²SCAN-D4": 28.4, "LC-ωPBE-D3(BJ)": 27.2}, {"member": "succinate, as C₄H₄O₄²⁻", "note": "[Cu(H₂O)₆]²⁺ + C₄H₄O₄²⁻ ⇌ [Cu(C₄H₄O₄)(H₂O)₅] + H₂O.", "ωB97M-V": 15.1, "PBE0-D3(BJ)": 16.0, "r²SCAN-D4": 17.7, "LC-ωPBE-D3(BJ)": 15.1}, {"member": "sulfate, as SO₄²⁻", "note": "[Cu(H₂O)₆]²⁺ + SO₄²⁻ ⇌ [Cu(SO₄)(H₂O)₅] + H₂O.", "ωB97M-V": 11.7, "PBE0-D3(BJ)": 12.9, "r²SCAN-D4": 14.3, "LC-ωPBE-D3(BJ)": 12.1}, {"member": "sulfite, as SO₃²⁻", "note": "[Cu(H₂O)₆]²⁺ + SO₃²⁻ ⇌ [Cu(SO₃)(H₂O)₃] + 3 H₂O.", "ωB97M-V": 20.8, "PBE0-D3(BJ)": 22.0, "r²SCAN-D4": 23.6, "LC-ωPBE-D3(BJ)": 22.9}, {"member": "thioglycolate, as C₂H₂O₂S²⁻", "note": "[Cu(H₂O)₆]²⁺ + C₂H₂O₂S²⁻ ⇌ [Cu(C₂H₂O₂S)(H₂O)₃] + 3 H₂O.", "ωB97M-V": 32.0, "PBE0-D3(BJ)": 34.6, "r²SCAN-D4": 36.3, "LC-ωPBE-D3(BJ)": 36.8}, {"member": "thiosulfate, as S₂O₃²⁻", "note": "[Cu(H₂O)₆]²⁺ + S₂O₃²⁻ ⇌ [Cu(S₂O₃)(H₂O)₃] + 3 H₂O.", "ωB97M-V": 17.5, "PBE0-D3(BJ)": 20.1, "r²SCAN-D4": 21.4, "LC-ωPBE-D3(BJ)": 21.4}], "agreement": {"margin": 0.5, "all methods": {"on_each_member's_sign": {"agree": 22, "disagree": 0}, "on_each_pair's_order": {"agree": 209, "disagree": 6, "too_close_to_tell": 16}}, "PBE0-D3(BJ) against ωB97M-V": {"on_each_member's_sign": {"agree": 22, "disagree": 0}, "on_each_pair's_order": {"agree": 217, "disagree": 1, "too_close_to_tell": 13}, "mean_difference": 1.39, "mean_absolute_difference_as_percent_of_the_mean_size": 6.9, "mean_absolute_difference_in_changes_between_members_as_percent_of_their_mean_size": 11.9}, "r²SCAN-D4 against ωB97M-V": {"on_each_member's_sign": {"agree": 22, "disagree": 0}, "on_each_pair's_order": {"agree": 213, "disagree": 1, "too_close_to_tell": 17}, "mean_difference": 2.59, "mean_absolute_difference_as_percent_of_the_mean_size": 12.9, "mean_absolute_difference_in_changes_between_members_as_percent_of_their_mean_size": 14.4}, "LC-ωPBE-D3(BJ) against ωB97M-V": {"on_each_member's_sign": {"agree": 22, "disagree": 0}, "on_each_pair's_order": {"agree": 217, "disagree": 4, "too_close_to_tell": 10}, "mean_difference": 2.29, "mean_absolute_difference_as_percent_of_the_mean_size": 11.4, "mean_absolute_difference_in_changes_between_members_as_percent_of_their_mean_size": 26.8}}}, {"quantity": "the product's shortest bond from the centre to that ligand, in Å", "methods_and_checks": ["B3LYP-D4 in C-PCM water, with no outer waters. Each species' form was chosen by ωB97M-V, allowing for outer waters, and so needn't be its lowest without them, or in another method."], "members": [{"member": "1-hydroxyethane-1,1-diphosphonate, as C₂H₆O₇P₂²⁻", "note": "In [Cu(C₂H₆O₇P₂)(H₂O)₃].", "B3LYP-D4": 1.948}, {"member": "L-aspartate, as C₄H₅NO₄²⁻", "note": "In [Cu(C₄H₅NO₄)(H₂O)₂].", "B3LYP-D4": 1.954}, {"member": "L-cysteinate, as C₃H₅NO₂S²⁻", "note": "In [Cu(C₃H₅NO₂S)(H₂O)₃].", "B3LYP-D4": 2.018}, {"member": "L-glutamate, as C₅H₇NO₄²⁻", "note": "In [Cu(C₅H₇NO₄)(H₂O)₃].", "B3LYP-D4": 1.963}, {"member": "L-malate, as C₄H₄O₅²⁻", "note": "In [Cu(C₄H₄O₅)(H₂O)₅].", "B3LYP-D4": 1.962}, {"member": "L-tartrate, as C₄H₄O₆²⁻", "note": "In [Cu(C₄H₄O₆)(H₂O)₃].", "B3LYP-D4": 1.973}, {"member": "carbonate, as CO₃²⁻", "note": "In [Cu(CO₃)(H₂O)₄].", "B3LYP-D4": 1.994}, {"member": "catecholate, as C₆H₄O₂²⁻", "note": "In [Cu(C₆H₄O₂)(H₂O)₂]. For [Cu(C₆H₄O₂)(H₂O)₂]: Its C₆H₄O₂ has a spin population of 1.0 in ωB97M-V, and so is largely a radical. The centre's oxidation state is only formal.", "B3LYP-D4": 2.071}, {"member": "dipicolinate, as C₇H₃NO₄²⁻", "note": "In [Cu(C₇H₃NO₄)(H₂O)₂].", "B3LYP-D4": 1.916}, {"member": "iminodiacetate, as C₄H₅NO₄²⁻", "note": "In [Cu(C₄H₅NO₄)(H₂O)₃].", "B3LYP-D4": 1.982}, {"member": "maleate, as C₄H₂O₄²⁻", "note": "In [Cu(C₄H₂O₄)(H₂O)₃].", "B3LYP-D4": 1.935}, {"member": "malonate, as C₃H₂O₄²⁻", "note": "In [Cu(C₃H₂O₄)(H₂O)₃].", "B3LYP-D4": 1.936}, {"member": "oxalate, as C₂O₄²⁻", "note": "In [Cu(C₂O₄)(H₂O)₄].", "B3LYP-D4": 1.967}, {"member": "phosphate, as HPO₄²⁻", "note": "In [Cu(HPO₄)(H₂O)₄].", "B3LYP-D4": 1.928}, {"member": "phthalate, as C₈H₄O₄²⁻", "note": "In [Cu(C₈H₄O₄)(H₂O)₅].", "B3LYP-D4": 1.944}, {"member": "pyrophosphate, as H₂P₂O₇²⁻", "note": "In [Cu(H₂P₂O₇)(H₂O)₅].", "B3LYP-D4": 1.972}, {"member": "salicylate, as C₇H₄O₃²⁻", "note": "In [Cu(C₇H₄O₃)(H₂O)₄].", "B3LYP-D4": 1.899}, {"member": "succinate, as C₄H₄O₄²⁻", "note": "In [Cu(C₄H₄O₄)(H₂O)₅].", "B3LYP-D4": 1.958}, {"member": "sulfate, as SO₄²⁻", "note": "In [Cu(SO₄)(H₂O)₅].", "B3LYP-D4": 1.966}, {"member": "sulfite, as SO₃²⁻", "note": "In [Cu(SO₃)(H₂O)₃].", "B3LYP-D4": 1.972}, {"member": "thioglycolate, as C₂H₂O₂S²⁻", "note": "In [Cu(C₂H₂O₂S)(H₂O)₃].", "B3LYP-D4": 1.955}, {"member": "thiosulfate, as S₂O₃²⁻", "note": "In [Cu(S₂O₃)(H₂O)₃].", "B3LYP-D4": 2.007}]}]}